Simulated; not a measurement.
{"formula": "Ce2CoTiS5", "space_group": "Cmc2_1", "property": "orbital make-up of the electronic states", "method": {"name": "r²SCAN, with Löwdin's projections of the states", "program": "our DFT code", "known_error": "In our tests on 61 crystals, our DFT code and VASP agreed within 0.05 eV on a centre and 1 point on a share nine times in ten, but another choice of orbitals often changes a share by 10 to 60% of itself, and typically moves a centre by 0.1 eV, or by 0.3 for an early metal's d and 0.7 for a metal's p."}, "notes": ["Our DFT code projects the states on free atoms' orbitals, made orthogonal by Löwdin's method, and our own script averages over energy, so counts and shares are approximate.", "A shell's centre is the mean energy of the middle 80% of its filled states, over all its element's atoms, and its marks are the means around their 10% and 90% points. Its count includes its share of the bonds, so a formally empty shell has one too.", "The shares of the highest filled and the lowest empty state are means over any states that are degenerate with them. Those within 0.3 eV can differ, since a flatter band nearby can outweigh that state.", "The rest of the states lies in shells that aren't named, such as most elements' outer s, or in no orbital, as between the atoms. Most metals' empty p shells aren't projected on, so their neighbours' counts and shares take in part of that weight.", "The d shell of Ce is wide enough to take in part of the neighbours' states, so its weight in the filled states can be too high.", "These states are calculated without spin–orbit coupling, which would split Ce 4f.", "The remaining notes are on the crystal's structure and ground state.", "r²SCAN leaves the 4f electron of trivalent Ce at the Fermi level, which can make an insulator a metal. A partly filled 4f shell has several states in r²SCAN, and a calculation can end in one that is up to 0.1 eV per atom above the lowest.", "r²SCAN's large moments can open a gap in a chalcogenide or pnictide of Fe, Co or Ni that is really a metal, as FeSe is, though a real gap may also be over twice as wide.", "r²SCAN can choose the wrong magnetic order, or give one to a crystal that really has none.", "r²SCAN puts the magnetic metals Cr, Fe and Co too low in energy beside many of their compounds, so this crystal's energy above the hull may be too high."], "caution": "The crystal's structure or ground state is in some doubt; see the notes after the results.", "values": {"filled_shells": {"Ce 5d": {"electrons_per_atom": 1.8, "centre_eV": null, "lower_mark_eV": null, "upper_mark_eV": -1.9}, "Ce 4f": {"electrons_per_atom": 1.2, "centre_eV": -0.55, "lower_mark_eV": -2.9, "upper_mark_eV": -0.2}, "Co 3d": {"electrons_per_atom": 7.6, "centre_eV": -2.47, "lower_mark_eV": -5.0, "upper_mark_eV": -0.8}, "Ti 3d": {"electrons_per_atom": 2.8, "centre_eV": -2.66, "lower_mark_eV": -7.0, "upper_mark_eV": -0.3}, "S 3p": {"electrons_per_atom": 4.7, "centre_eV": -4.01, "lower_mark_eV": -5.7, "upper_mark_eV": -2.2}}, "shares_within_0.3_eV_of_the_valence_band_top_percent": {"Ce 4f": 52, "Ti 3d": 23, "Co 3d": 13, "S 3p": 8, "Ce 5d": 3, "the rest": 2}, "shares_within_0.3_eV_of_the_conduction_band_bottom_percent": {"Ce 4f": 64, "Ti 3d": 15, "Co 3d": 7, "Ce 5d": 7, "S 3p": 3, "the rest": 3}, "shares_of_the_highest_filled_state_percent": {"Co 3d": 38, "Ti 3d": 21, "S 3p": 21, "Ce 4f": 14, "Ce 5d": 4, "the rest": 3}, "shares_of_the_lowest_empty_state_percent": {"Ce 5d": 36, "Ti 3d": 29, "Ce 4f": 21, "S 3p": 5, "Co 3d": 4, "the rest": 5}, "other_spins_edge_below_the_valence_band_top_eV": 0.04, "other_spins_edge_above_the_conduction_band_bottom_eV": 0.17, "top_and_bottom_have_opposite_spins": false}, "structure": {"cell": {"a": 3.885, "b": 16.37, "c": 11.344}, "sites": [["Ce", "4a", 0, 0.1269, 0], ["Ce", "4a", 0, 0.1186, 0.3835], ["Co", "4a", 0, 0.4317, 0.1378], ["Ti", "4a", 0, 0.1895, 0.6966], ["S", "4a", 0, 0.0466, 0.7311], ["S", "4a", 0, 0.3057, 0.0512], ["S", "4a", 0, 0.2947, 0.347], ["S", "4a", 0, 0.3477, 0.6939], ["S", "4a", 0, 0.5002, 0.9627]], "relaxed_in": "r²SCAN", "starting_structure": "a calculated one from the Alexandria database"}, "ground_state": {"method": "r²SCAN", "program": "our DFT code", "energy_above_hull_meV_per_atom": 26, "magnetic_order": "ferrimagnetic"}, "notes_on_the_results": {"notes": ["Part of Ce 5d lies far down, among the s bands, which pull its lower mark down to −13.0 eV, and can pull its centre too, which comes out at −4.97 eV, so neither is given as a value.", "Energies are from the valence-band top, and states are counted down to −12 eV, or −17 for Ce 5d, Ti 3d and S 3p. A shell may have gaps between its marks, so its centre is a mean and needn't be a level. Weight in a distant band can pull a mark far out, and the centre too.", "The remaining notes are on the crystal's structure and ground state.", "The crystal's relaxation moved far from the starting structure.", "In its magnetic order, a distortion shifts atoms by up to 0.07 Å, which is averaged out in the structure that is given."]}, "run_times": {"this_property": ["Our DFT code, r²SCAN single point with density of states, with its SCF unconverged (36 atoms, 48 k-points, 280-point k-mesh for the density of states, spin-polarised): 18 min on 16 vCPUs (Intel Xeon).", "Our DFT code, r²SCAN single point with density of states (36 atoms, 48 k-points, 280-point k-mesh for the density of states, spin-polarised): 63 min on 32 vCPUs (Intel Xeon).", "Together these used 38 vCPU-hours."]}}